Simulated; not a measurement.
{"formula": "V23C6", "space_group": "Fm-3m", "property": "phonon-limited electrical resistivity", "method": {"name": "An attempt at harmonic phonons and their coupling to each spin's electrons by linear response in PBEsol, without spin–orbit coupling", "program": "dft", "known_error": "It leaves out magnons and disorder of the spins, and in our tests it gave 0.24 to 0.79 times the measured resistivities of seven magnets that are ordered at 300 K, and Fe's current a polarisation of 21%, against 77% measured in a film (arXiv:2412.20531)."}, "notes": ["It's in PBEsol since we don't run r²SCAN's linear response on magnets."], "caution": "The crystal's structure or ground state is in some doubt; see the notes after the results.", "structure": {"cell": {"a": 10.955}, "sites": [["V", "4a", 0, 0, 0], ["V", "8c", 0.25, 0.25, 0.25], ["V", "32f", 0.3852, 0.3852, 0.3852], ["V", "48h", 0, 0.172, 0.172], ["C", "24e", 0.274, 0, 0]], "relaxed_in": "r²SCAN", "starting_structure": "a guess, made by putting other elements into another crystal's structure, and relaxing or resizing it with learned potentials"}, "values": {"resistivity_300K_microohm_cm": null}, "ground_state": {"method": "r²SCAN", "program": "dft", "energy_above_hull_meV_per_atom": 17, "magnetic_order": "antiferromagnetic", "kind_of_order_is_decided_in_this_method": false}, "notes_on_the_results": {"notes": ["No value is given. PBEsol loses its moments, so the response would be of another state than the ground state's. Either state may be the real one.", "The remaining notes are on the crystal's structure and ground state.", "The magnetic order is undecided, since the lowest states are too close to rank with confidence. DFT often gives a metal weak moments that the real one lacks, so this one's may not be real."]}, "run_times": {"this_property": ["PBEsol single point, 2 runs (29 atoms): 18 s (7×7×7 k-mesh) and 21 s (3×3×3 k-mesh, spin-polarised) on 4 vCPUs.", "PBEsol single point (29 atoms, 7×7×7 k-mesh, spin-polarised): 23 s on 16 vCPUs (Intel Xeon).", "PBEsol relaxation (29 atoms, 5×5×5 k-mesh, 5 steps): 8 s on 16 vCPUs (Intel Xeon).", "Together these used 11 vCPU-minutes."]}}